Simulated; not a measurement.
{"formula": "Ti4WCo3", "space_group": "P4/mmm", "property": "magnetic moments under pressure", "method": {"name": "r²SCAN, from cells of slightly less and more volume with the shape and atoms relaxed, at 0 K", "program": "dft", "known_error": "In our tests of r²SCAN on three strongly magnetic metals, the net moment's fall with pressure was within 12% of the measured one in two of them, but three times too small in YFe₂, and in 29 crystals whose d ln m/d ln V was 1 or more, another meta-GGA found no magnetic order in half, and typically differed by a factor of two in the rest."}, "notes": ["The values leave out spin–orbit coupling.", "The remaining notes are on the crystal's structure and ground state.", "r²SCAN puts the magnetic metals Cr, Fe and Co too low in energy beside many of their compounds, so one that has been made can seem unstable, most of all where that element is among its competing phases.", "r²SCAN can give a metal moments that are too large, or that the real one lacks, and can choose the wrong order."], "values": {"log_moment_slope_with_log_volume": 2.03, "hydrostatic_bulk_modulus_GPa": 168}, "structure": {"cell": {"a": 3.031, "c": 12.234}, "sites": [["Ti", "2g", 0, 0, 0.134], ["Ti", "2g", 0, 0, 0.3785], ["W", "1c", 0.5, 0.5, 0], ["Co", "1d", 0.5, 0.5, 0.5], ["Co", "2h", 0.5, 0.5, 0.2598]], "relaxed_in": "r²SCAN", "starting_structure": "a calculated one from the Alexandria database"}, "ground_state": {"method": "r²SCAN", "program": "dft", "energy_above_hull_meV_per_atom": 48, "magnetic_order": "ferromagnetic"}, "notes_on_the_results": {"notes": ["With 2% less and more volume (steps of 0.02 in ln V), and the shape and atoms relaxed, in the same magnetic order, the pressure changes by +3.50 and −3.22 GPa, which is a bulk modulus of 168 GPa. Each 1% of volume changes a by 0.32% and c by 0.36%.", "The integral of the spin density's size, which is 0.78 μB per atom, changes by −4.07% when squeezed and by +4.06% when stretched, so d ln m/d ln V is 2.03. The net moment changes by +0.004 and −0.006 μB per formula unit."]}, "run_times": {"this_property": ["r²SCAN relaxation in a fixed cell, 5 runs (8 atoms, 768 k-points, spin-polarised): from 11 s to 28 s (both of those: 3 steps) on 16 vCPUs, summing to 84 s."]}}